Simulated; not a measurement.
{"formula": "NiRu3Sb12", "space_group": "R-3", "property": "Mössbauer parameters", "of": {"nucleus": "121Sb"}, "method": {"name": "r²SCAN+rVV10", "program": "dft", "known_error": "In our tests its isomer shifts missed 16 measured ones by 0.5 mm/s on average, and its quadrupole couplings missed 83 measured ones of various elements, three of them Sb's, by 10% in the median."}, "notes": ["The parameters are for atoms at rest. Velocities are for the γ ray of 37.13 keV. The coupling is eQVzz, for the ground level's tabulated quadrupole moment Q of −543 mb (Stone, IAEA, INDC(NDS)-0833, 2021). A site's number counts its element's sites in the structure's order.", "The isomer shift is against InSb, from the density at the nucleus by a straight line that is fitted to the measured shifts of 16 sites. In our tests that line put InSb itself at +0.47 mm/s, and not at zero. How well it ranks similar crystals hasn't been tested.", "Spin–orbit coupling is left out, which can move the gradients at and beside Sb. In our tests it moved some heavy elements' by next to nothing, and Bi's in Bi₂Se₃ by over half."], "structure": {"cell": {"a": 13.046, "c": 8.026}, "sites": [["Ni", "3a", 0, 0, 0], ["Ru", "9e", 0.5, 0, 0], ["Sb", "18f", 0.0093, 0.1728, 0.8316], ["Sb", "18f", 0.0552, 0.6055, 0.289]], "relaxed_in": "r²SCAN+rVV10", "starting_structure": "a calculated one, made by putting other elements into a structure from the Materials Project or the Crystallography Open Database and relaxing it with the learned potential PET-OMat"}, "values": {"sites": {"Sb1": {"isomer_shift_mm_per_s": -0.75, "quadrupole_coupling_mm_per_s": 6.73, "Vzz_1e21_V_per_m2": -15.4, "asymmetry": 0.29, "Vzz_axis": "towards a neighbouring Ru"}, "Sb2": {"isomer_shift_mm_per_s": -0.47, "quadrupole_coupling_mm_per_s": 10.14, "Vzz_1e21_V_per_m2": -23.1, "asymmetry": 0.43, "Vzz_axis": "at 28° to its shortest bond (to Ru)"}}, "mean_isomer_shift_mm_per_s": -0.61}, "ground_state": {"method": "r²SCAN+rVV10", "program": "dft", "energy_above_hull_meV_per_atom": 37, "magnetic_order": "none"}, "notes_on_the_results": {"notes": ["By Löwdin's projections, Sb1's valence shell holds 1.70 s and 3.26 p electrons, of which the p orbital along the axis of Vzz holds 1.16 electrons, and the two across it 1.05 each on average; Sb2's valence shell holds 1.66 s and 3.19 p electrons, of which the p orbital along the axis of Vzz holds 1.17 electrons, and the two across it 1.01 each on average. These counts move charge from anions to cations, so they compare only between sites with like neighbours, and to about 0.03 electron. In our tests an imbalance of under 0.2 electron followed the gradient poorly. In a few test crystals an s electron was worth about −19 mm/s of shift, and a p electron +1."]}, "run_times": {"this_property": ["r²SCAN+rVV10 single point with electric field gradients, 2 runs (16 atoms): 15 s (224 k-points) and 39 s (8×8×8 k-mesh) on 16 vCPUs.", "r²SCAN+rVV10 single point (16 atoms, 224 k-points): 18 s on 16 vCPUs (AMD EPYC).", "Together these used 19 vCPU-minutes."]}}